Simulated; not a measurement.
{"formula": "AgZn2GaSe4", "space_group": "I-42m", "property": "point defect", "of": {"defect": "Si on Ga's site"}, "method": {"name": "HSE06 supercell at one k-point, with the atoms held where r²SCAN left them after a search in PBEsol, and corrected for its size", "program": "VASP 6.6.1, with our DFT code for the band gap and the permittivities, and pydefect 0.10.1 for the correction", "known_error": "Twenty donors' levels were 0.13 eV from measured ones on average, but the eight deeper than 0.1 eV were 0.3 off and the worst 1.2."}, "notes": ["Charges from +1 to −1 were calculated, in a supercell of 48 atoms whose images lie 10.8 Å apart. There, at one mean-value k-point, away from Γ, VASP relaxed twelve defect structures with PBEsol, and then, with r²SCAN, the best at each charge that the defect held. A relaxation stops, often at its first step in the second functional, once it is predicted to gain under 4 meV more in the first or 8 meV in the second, and that gain is counted. One that runs out of steps may have up to 50 meV left. The size correction (after Kumagai and Oba) uses a static permittivity of 10.0 to 10.1 by axis.", "Only the nearest neighbours are listed, so longer bonds may be left out.", "A shallow level's depth isn't the hybrid's own, since the model takes its mass and permittivity from the study in r²SCAN.", "The remaining notes are on the crystal's structure and ground state.", "r²SCAN puts Cu's and Ag's filled d levels too high, so such a compound's gap is typically 0.6 to 1.1 eV too narrow, and can close."], "caution": "The crystal's structure or ground state is in some doubt; see the notes after the results.", "values": {"host_band_gap_eV": 1.84, "stable_charges": [1, 0], "transition_levels": [{"charges": "+1/0", "above_valence_band_eV": 1.82, "below_conduction_band_eV": 0.02, "kind": "shallow donor"}]}, "structure": {"cell": {"a": 5.823, "c": 11.212}, "sites": [["Ag", "2a", 0, 0, 0], ["Zn", "4d", 0, 0.5, 0.25], ["Ga", "2b", 0, 0, 0.5], ["Se", "8i", 0.2346, 0.2346, 0.3707]], "relaxed_in": "r²SCAN", "starting_structure": "a calculated one from the Materials Project"}, "ground_state": {"method": "r²SCAN", "program": "our DFT code", "energy_above_hull_meV_per_atom": 9, "magnetic_order": "none"}, "notes_on_the_results": {"notes": ["VASP then ran HSE06 on two of the defect's structures and on the perfect cell, with the atoms held. Those are the states that were stable in r²SCAN or might become so, and the hybrid hasn't tested any other charge. The valence-band top is the perfect cell's highest level, moved by r²SCAN's step from its k-point to the true top, and the gap of 1.8 eV is HSE06's by our DFT code.", "As the Fermi level rises through the gap, the defect's charge goes from +1 to 0. (+1/0) is shallow: no deeper state of its electron was found, and a hydrogen-like model with a calculated band mass of 0.13 free-electron masses binds it by roughly 0.017 eV. No negative state was found to be stable in the gap.", "Counting from the valence-band top, the study from r²SCAN's energies, in the same gap, has (+1/0) shallow, about 0.017 eV from the conduction-band bottom by a hydrogen-like model.", "At a charge of +1, it has 4 Se at 2.31 Å, where Ga had 4 Se at 2.42 Å.", "The remaining notes are on the crystal's structure and ground state.", "Learned potentials relaxed some other structures of this formula and put them higher, and DFT didn't calculate them, so one may still be lower."]}, "run_times": {"this_property": ["Our DFT code, r²SCAN single point (8 atoms, 75 k-points): 5 s on 4 vCPUs (Intel Xeon 6975P-C).", "Our DFT code, HSE06 single point (8 atoms, 75 k-points): 35 s on 16 vCPUs (AMD EPYC).", "Our DFT code, r²SCAN single point with band energies (8 atoms, 5×5×5 k-mesh, bands at 4 k-points): 9 s on 4 vCPUs (AMD EPYC).", "Our DFT code, r²SCAN DFPT Γ-point phonons, permittivity and Born charges with their ground state (8 atoms, 147 k-points, 8×8×8 k-mesh for the density and further k-points of its own for the field's response): 74 s on 16 vCPUs (AMD EPYC).", "pydefect, finite-size charge corrections, 15 runs: 2 to 3 s each on 4 vCPUs, summing to 32 s.", "Its runs, timed or not, include those on the perfect crystal, and the semilocal search for the defect's structures."]}}